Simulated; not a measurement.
{"formula": "Cs2Pd2NpS4", "space_group": "C2/m", "property": "relaxed structure and formation energy", "method": {"name": "r²SCAN+rVV10", "program": "dft", "known_error": "On compounds of Pa to Cm in our tests, with or without rVV10, it missed over 50 measured formation enthalpies by 0.07 to 0.08 eV per atom and 147 volumes by 2.2% on average."}, "notes": ["A learned potential took the relaxation's first steps, and DFT finished it. No distortion of lower symmetry was looked for, except any that an order of spins or orbitals brings, so the crystal may be unstable against one.", "The values with spin–orbit coupling rest on a further run, with no atom moved and the spins started along c. All the others leave it out. With Pa to Cm we haven't tested the coupling's effect on the formation energy against measurement, and it can differ much between functionals and between programs.", "The hull is built from a list of measured and predicted phases of these elements, in the same method. Most of those were relaxed by a learned potential and then loosely by DFT, which in a few left the potential's cell as it was.", "In our tests the cohesive energies of 22 transition metals missed by 0.4 eV per atom on average, and a compound carries its elements' errors in proportion.", "In our tests the cohesive energies of Th to Cm missed by up to 1 eV per atom.", "The states at the Fermi level are averaged over about 0.1 eV.", "A label such as S1 counts that element's sites, in the structure's order.", "The formation energy is relative to bcc Cs, fcc Pd (ferromagnetic in r²SCAN+rVV10, unlike the real metal; the moments lower that metal by about 10 meV per Pd atom), α-Np and orthorhombic S₈.", "Our list of phases has no other structure of this formula, so none was compared.", "A partly filled 5f shell has several states in r²SCAN, and a calculation can end in one that is up to 0.1 eV per atom above the lowest, with another gap and another ranking of the magnetic orders. In our tests, r²SCAN's volumes for metals with moments on uranium, plutonium or americium ran from 6% too small to 15% too large.", "The moments on neptunium are the spins alone, without the orbital moment, which opposes the spin and is usually as large or larger. The real moments on neptunium, and their order, may be quite different, and in many such metals they vanish.", "Neptunium has no stable isotope, so this crystal is radioactive.", "r²SCAN+rVV10 can give a metal moments that are too large, or that the real one lacks, and can choose the wrong order."], "caution": "Some of these results are doubtful; see the notes after them.", "values": {"formation_energy_eV_per_atom": -1.244, "energy_above_hull_meV_per_atom": 60, "cohesive_energy_eV_per_atom": 4.32, "band_gap_eV": 0.0, "states_at_fermi_level_per_eV_per_atom": 0.3, "unenhanced_sommerfeld_coefficient_mJ_per_K2_per_mol_of_atoms": 0.7, "density_g_per_cm3": 6.06, "volume_Å3_per_atom": 25.7, "magnetic_order": "ferromagnetic", "kind_of_order_is_decided_in_this_method": false, "net_moment_μB_per_formula_unit": 2.93, "formation_energy_with_spin_orbit_eV_per_atom": -1.237, "band_gap_with_spin_orbit_eV": 0.0, "states_at_fermi_level_with_spin_orbit_per_eV_per_atom": 0.3, "dimensions_of_bonding": 3, "is_polar": false, "nearest_neighbours_Å": {"Pd–S": 2.35, "Np–S": 2.71, "Cs–S": 3.5}, "neighbours": {"Cs": "7 S at 3.50 to 3.64 Å and 1 Pd at 3.59 Å", "Pd": "4 S (2 at 2.35, 1 at 2.51 and 1 at 2.67 Å) and 2 Pd at 2.76 Å [PdS₄ tetrahedron, uneven bonds, angles 101 to 122°]", "Np": "6 S (2 at 2.71 and 4 at 2.74 Å) [NpS₆ octahedron, angles 83 to 97°]", "S1": "3 Pd (2 at 2.35 and 1 at 2.51 Å), 1 Np at 2.71 Å and 3 Cs (2 at 3.53 and 1 at 3.58 Å)", "S2": "1 Pd at 2.67 Å, 2 Np at 2.74 Å and 4 Cs (2 at 3.50 and 2 at 3.64 Å)"}, "shortest_distances_of_other_pairs_Å": {"Pd–Np": 3.47, "Cs–Cs": 3.89}, "lowest_mixture_of_other_formulas": [{"formula": "Cs2Pd3S4", "space_group": "Fmmm", "share_of_atoms": 0.5, "formation_energy_eV_per_atom": -0.896, "structure_is_from": "the Materials Project"}, {"formula": "CsNpS2", "space_group": "P6_3/mmc", "share_of_atoms": 0.444, "formation_energy_eV_per_atom": -1.926, "structure_is_from": "Alexandria"}, {"formula": "Pd", "share_of_atoms": 0.056}], "energy_above_that_mixture_meV_per_atom": 60}, "structure": {"cell": {"a": 14.885, "b": 4.1, "c": 7.946, "beta": 107.48}, "sites": [["Cs", "4i", 0.137, 0, 0.5646], ["Pd", "4i", 0.3103, 0, -0.009], ["Np", "2a", 0, 0, 0], ["S", "4i", 0.1891, 0, 0.1528], ["S", "4i", 0.4835, 0, 0.2176]], "relaxed_in": "r²SCAN+rVV10", "before_relaxation": {"source": "a calculated one from the Alexandria database", "space_group": "C2/m", "cell": {"a": 14.843, "b": 4.068, "c": 8.132, "beta": 107.97}, "sites": [["Cs", "4i", 0.1379, 0, 0.5701], ["Pd", "4i", 0.3165, 0, 0.0019], ["Np", "2a", 0, 0, 0], ["S", "4i", 0.185, 0, 0.1567], ["S", "4i", 0.484, 0, 0.2098]]}}, "notes_on_the_results": {"notes": ["Through its 4 S, Pd shares edges with 2 Pd and 2 Np, and corners with 2 Pd (Pd–S–Pd 122°) and 1 Np. Through its 6 S, Np shares edges with 4 Pd and 2 Np, and corners with 2 Pd. That count leaves out Cs.", "The magnetic order is undecided, since the lowest states are too close to rank with confidence.", "Its electrons could fill whole bands, but these overlap the next by at least 1.05 eV. DFT can miss strong correlation in the 5f bands of neptunium, so the real states at the Fermi level may be quite different."]}, "run_times": {"relaxation_and_ground_state": ["The learned potential PET-OMat, first guess at the structure, which DFT may not use (9 atoms): 6 s on 4 vCPUs (AMD EPYC).", "r²SCAN+rVV10 single point (9 atoms, 48 k-points, spin-polarised): 7.0 min on 4 vCPUs (Intel Xeon).", "r²SCAN+rVV10 single point, 18 runs (spin-polarised): from 35 s (9 atoms, 240 k-points, light settings) to 14 min (36 atoms, 144 k-points) on 16 vCPUs (Intel Xeon), summing to 56 min.", "r²SCAN+rVV10 relaxation (9 atoms, 200 k-points, spin-polarised, 8 steps): 6.0 min on 16 vCPUs (Intel Xeon).", "r²SCAN+rVV10 single point with band energies (9 atoms, 576 k-points, bands at 282 k-points, spin-polarised): 3.0 min on 16 vCPUs (Intel Xeon).", "r²SCAN+rVV10 single point with density of states (9 atoms, 96 k-points, 768-point k-mesh for the density of states, spin-polarised): 82 s on 16 vCPUs (Intel Xeon).", "r²SCAN+rVV10+SOC single point with density of states (9 atoms, 96 k-points, 768-point k-mesh for the density of states): 7.3 min on 16 vCPUs (Intel Xeon).", "Together these used 20 vCPU-hours."]}}